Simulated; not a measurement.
{"material": "amorphous Sn₆₈Ga₃₂ oxide", "family": "amorphous oxide semiconductors", "design": {"base": "Sn", "second": "Ga", "second_percent": 32, "third": null, "third_percent": 0, "fourth": null, "fourth_percent": 0}, "nominal_atomic_percent": {"Ga": 11.27, "O": 64.79, "Sn": 23.94}, "method": "One cell of this glass, which learned potentials quenched from the melt and DFT then relaxed. One cell's values scatter about the glass's. Springs kept the hot anions from pairing. So fast a quench leaves more disorder than a real glass has, and the composition may really crystallise or unmix. VASP then calculated the cells in r²SCAN+rVV10 at one k-point, without spin. A cell counts as relaxed if no force is over 0.15 eV/Å. A learned potential proposes how the ions follow a strain or a field, and directions in which it slides are pinned. That can leave one cell's modulus a fifth too high. The moduli are Voigt's averages, an upper bound. Neighbours are counted within 1.32 times the cation's usual distance to its three nearest anions, and their means are over the cations. The mean bond length averages each kind of bond's median. The formation energy is from the elements' crystals and molecules, whose runs had their own cutoff and k-meshes, with no correction. The electrons' responses are plain r²SCAN's. The spectrum is of independent electrons on a finer mesh, with the empty bands raised by HSE06's shift. Tauc's line is fitted where α is 30,000 to 200,000 per cm, and no gap is given where it ends well below the cells' lowest transitions. The index is at 633 nm, from ε∞ in a finite field, with that spectrum's dispersion.", "check_against_measurements": {"summary": "Against measurements on dense films and bulk glasses of oxides and oxynitrides, this method's mean error, and its root-mean-square error in a change, were: density 1% low and 5% (45 cases); Young's modulus 18% low and 21% (29 cases); index 1% high and 3% (34 cases); dielectric constant κ 3% low and 37% (76 cases); Tauc gap 13% low and 23% (31 cases, and 1 with no value). Over amorphous materials of all sorts, they were 1% high and 2% for 50 bond lengths, and 1% high and 13% for 53 coordination numbers. No formation energy or thermal conductivity was compared.", "properties": {"density": {"bar": "met", "least_change_taken_as_resolved": "12%"}, "Young's modulus": {"bar": "missed, with an error in a change of 21% (23% among films), against a bar of 11% and 64% for predicting no change", "least_change_taken_as_resolved": "26%"}, "refractive index": {"bar": "missed, with an error in a change of 4.1% among films, against a bar of 3.5% and 19% for predicting no change", "least_change_taken_as_resolved": "7%"}, "dielectric constant κ": {"bar": "missed, with an error in a change of 37% (45% among films), against a bar of 15% and 90% for predicting no change", "least_change_taken_as_resolved": "57%"}, "mean bond length": {"bar": "missed, with an error in a change of 2.7% among films, against a bar of 2% and 22% for predicting no change", "least_change_taken_as_resolved": "4%"}, "mean coordination number": {"bar": "missed, with an error in a change of 13% (15% among films), against a bar of 10% and 69% for predicting no change", "least_change_taken_as_resolved": "17%"}}}, "atoms_in_the_cell": {"Ga": 12, "O": 66, "Sn": 24}, "density_g_per_cm3": 6.132, "youngs_modulus_gpa": 121.959, "mean_coordination": 5.556, "mean_bond_length_angstrom": 2.024, "formation_energy_ev_per_atom": -1.786, "bulk_modulus_gpa": 109.46, "shear_modulus_gpa": 46.397, "failures": [], "structure_from_the_learned_potential": {"cubic_cell_side_angstrom": 10.879, "positions_angstrom": {"Ga": [[9.359, 5.669, 1.495], [1.244, 4.541, 10.434], [3.865, 6.393, 9.973], [9.658, 6.28, 9.275], [4.07, 3.091, 8.219], [6.045, 5.88, 1.224], [7.114, 4.665, 6.056], [7.789, 3.031, 1.089], [6.345, 1.95, 9.659], [10.66, 1.201, 5.657], [3.129, 1.777, 10.52], [5.876, 3.587, 3.584]], "O": [[9.466, 10.067, 2.559], [4.79, 10.37, 3.415], [0.702, 4.054, 6.423], [0.306, 2.498, 4.316], [10.784, 10.283, 5.159], [0.02, 3.17, 9.78], [3.937, 1.939, 6.572], [5.334, 5.32, 10.424], [9.235, 7.724, 8.07], [9.588, 1.994, 7.027], [5.143, 7.759, 9.053], [9.003, 8.075, 5.326], [5.884, 3.392, 8.373], [5.036, 4.886, 2.433], [2.807, 3.915, 4.095], [7.014, 9.348, 9.215], [5.533, 4.729, 4.995], [0.277, 8.09, 3.691], [2.394, 9.259, 2.972], [8.898, 7.143, 2.524], [8.545, 10.199, 6.548], [3.497, 1.838, 1.457], [10.388, 5.7, 0.02], [9.156, 8.818, 10.866], [7.486, 0.887, 8.616], [7.675, 4.973, 1.158], [6.486, 7.652, 1.043], [3.19, 4.312, 7.007], [8.878, 4.825, 8.163], [0.854, 0.817, 1.99], [2.786, 3.469, 9.635], [8.871, 1.256, 4.686], [6.999, 2.861, 5.909], [0.907, 8.584, 0.762], [6.615, 5.821, 7.408], [2.528, 1.285, 4.413], [1.256, 3.294, 1.136], [7.517, 3.161, 3.02], [6.137, 0.041, 5.694], [5.835, 8.273, 6.587], [1.255, 1.344, 6.911], [7.28, 9.247, 3.586], [1.55, 0.848, 10.048], [7.787, 6.562, 9.734], [6.254, 1.995, 0.729], [9.298, 0.81, 10.777], [2.41, 6.588, 3.243], [3.72, 9.417, 5.56], [3.355, 9.914, 8.513], [5.101, 7.346, 3.72], [9.539, 2.759, 1.69], [3.107, 6.816, 5.766], [5.116, 1.966, 3.492], [0.384, 6.803, 5.933], [1.474, 8.973, 6.787], [10.287, 5.013, 3.028], [0.526, 5.451, 8.652], [2.371, 5.878, 0.179], [10.536, 10.103, 8.406], [7.8, 3.194, 10.091], [8.713, 4.91, 5.052], [4.249, 10.491, 0.353], [4.516, 1.56, 9.339], [2.928, 6.844, 8.378], [4.014, 7.712, 0.462], [6.762, 10.229, 1.014]], "Sn": [[5.482, 9.04, 10.707], [2.024, 8.281, 4.736], [9.371, 3.253, 3.732], [10.308, 8.804, 6.757], [3.91, 8.37, 7.407], [10.348, 3.571, 7.947], [0.535, 9.733, 2.317], [1.594, 10.727, 8.269], [4.421, 0.78, 4.988], [6.989, 4.802, 9.23], [5.206, 0.634, 1.793], [8.785, 10.284, 9.566], [2.354, 7.497, 1.483], [5.622, 8.959, 4.651], [7.655, 1.178, 6.621], [9.872, 6.558, 4.324], [10.862, 1.811, 0.404], [2.284, 2.874, 5.814], [8.07, 8.79, 1.647], [8.835, 10.055, 4.492], [1.763, 5.779, 7.084], [2.057, 2.404, 2.762], [7.104, 7.68, 8.099], [4.025, 5.725, 4.074]]}}, "structure_relaxed_by_dft": {"cubic_cell_side_angstrom": 10.869, "positions_angstrom": {"Ga": [[9.358, 5.662, 1.491], [1.256, 4.514, 10.428], [3.861, 6.399, 9.955], [9.658, 6.279, 9.266], [4.063, 3.086, 8.216], [6.035, 5.876, 1.225], [7.109, 4.661, 6.071], [7.784, 3.024, 1.09], [6.35, 1.939, 9.639], [10.665, 1.193, 5.638], [3.153, 1.717, 10.517], [5.874, 3.587, 3.611]], "O": [[9.458, 10.052, 2.554], [4.776, 10.352, 3.406], [0.697, 4.047, 6.405], [0.315, 2.493, 4.298], [10.79, 10.262, 5.134], [0.02, 3.141, 9.761], [3.937, 1.941, 6.565], [5.328, 5.317, 10.408], [9.225, 7.726, 8.061], [9.58, 1.99, 7.006], [5.134, 7.762, 9.045], [8.985, 8.069, 5.312], [5.885, 3.394, 8.35], [5.025, 4.881, 2.44], [2.804, 3.916, 4.094], [7.003, 9.347, 9.218], [5.523, 4.748, 5.012], [0.279, 8.069, 3.685], [2.392, 9.268, 2.969], [8.878, 7.132, 2.529], [8.539, 10.181, 6.537], [3.501, 1.848, 1.473], [10.395, 5.688, 0.019], [9.157, 8.802, 10.856], [7.505, 0.886, 8.597], [7.666, 4.969, 1.147], [6.472, 7.657, 1.04], [3.18, 4.321, 7.007], [8.865, 4.818, 8.141], [0.859, 0.814, 1.995], [2.784, 3.437, 9.635], [8.863, 1.247, 4.663], [6.993, 2.854, 5.885], [0.899, 8.579, 0.751], [6.597, 5.827, 7.412], [2.522, 1.282, 4.412], [1.248, 3.3, 1.145], [7.512, 3.163, 3.021], [6.135, 0.039, 5.691], [5.827, 8.267, 6.579], [1.264, 1.346, 6.914], [7.272, 9.241, 3.583], [1.543, 0.823, 10.053], [7.783, 6.56, 9.729], [6.243, 1.993, 0.724], [9.287, 0.803, 10.776], [2.401, 6.581, 3.237], [3.715, 9.432, 5.561], [3.35, 9.906, 8.514], [5.082, 7.349, 3.712], [9.538, 2.747, 1.696], [3.092, 6.817, 5.752], [5.121, 1.955, 3.514], [0.352, 6.793, 5.95], [1.474, 8.968, 6.778], [10.291, 5.005, 3.028], [0.532, 5.439, 8.643], [2.371, 5.872, 0.176], [10.524, 10.094, 8.386], [7.808, 3.188, 10.074], [8.708, 4.907, 5.055], [4.236, 10.518, 0.344], [4.526, 1.531, 9.303], [2.905, 6.857, 8.366], [3.997, 7.732, 0.462], [6.748, 10.231, 1.023]], "Sn": [[5.464, 9.05, 10.702], [2.026, 8.294, 4.726], [9.365, 3.248, 3.731], [10.3, 8.786, 6.741], [3.902, 8.37, 7.399], [10.339, 3.562, 7.936], [0.533, 9.725, 2.313], [1.589, 10.718, 8.265], [4.409, 0.767, 4.993], [6.987, 4.797, 9.228], [5.205, 0.644, 1.808], [8.784, 10.27, 9.556], [2.339, 7.48, 1.474], [5.621, 8.955, 4.648], [7.653, 1.172, 6.605], [9.861, 6.547, 4.324], [10.855, 1.805, 0.411], [2.285, 2.875, 5.81], [8.059, 8.783, 1.644], [8.829, 10.045, 4.483], [1.753, 5.778, 7.07], [2.054, 2.408, 2.763], [7.093, 7.681, 8.098], [4.015, 5.723, 4.074]]}}, "run_times": ["melt and quench on the learned potential PET-MAD-S 1.6 (with VASP's single points, to correct its pressure), 6 runs (97 to 102 atoms): 3,237 to 4,097 s each on 16 vCPUs (AMD EPYC).", "r²SCAN+rVV10 relaxation in VASP, 6 runs (97 to 102 atoms): 1,237 to 4,715 s each on 16 vCPUs (AMD EPYC, Intel Xeon).", "r²SCAN response to a field in VASP, 4 runs (97 to 102 atoms): 2,264 to 3,723 s each on 16 vCPUs (AMD EPYC).", "r²SCAN+rVV10 force constants in VASP, 4 runs (97 to 102 atoms): 1,246 to 2,100 s each on 16 vCPUs (AMD EPYC, Intel Xeon).", "r²SCAN+rVV10 elastic constants in VASP, 6 runs (97 to 102 atoms): 2,483 to 2,998 s each on 16 vCPUs (AMD EPYC, Intel Xeon).", "HSE06 levels in VASP, 4 runs (97 to 102 atoms): 252 to 539 s each on 16 vCPUs (AMD EPYC, Intel Xeon).", "r²SCAN optical spectrum in VASP, 4 runs (97 to 102 atoms): 1,277 to 2,325 s each on 16 vCPUs (AMD EPYC, Intel Xeon)."]}